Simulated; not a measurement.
{"formula": "SiC", "space_group": "R3m", "property": "point defect", "of": {"defect": "Al on Si's site", "site": ["Si", "3a", 0, 0, 0.7084]}, "method": {"name": "DD-RSH-CAM supercell at one k-point, with the atoms held where r²SCAN left them after a search in PBEsol, and corrected for its size", "program": "VASP 6.6.1, with our DFT code for the band gap and the permittivities, and pydefect 0.10.1 for the correction", "known_error": "Four deep acceptors' levels were 0.4 to 1.2 eV deeper than measured."}, "notes": ["Only the nearest neighbours are listed, so longer bonds may be left out.", "The remaining notes are on the crystal's structure and ground state.", "The gap in r²SCAN is typically 20 to 30% too narrow, by our tests."], "values": {"host_band_gap_eV": 2.84, "stable_charges": [0, -1], "further_charges_may_be_stable": true, "transition_levels": [{"charges": "0/-1", "above_valence_band_eV": 0.65, "below_conduction_band_eV": 2.19}]}, "measured": ["Measured on SiC (6H, P63mc): defect level above the valence band 190 meV (for Al, acceptor, DLTS).", "Measured on SiC (4H, P63mc): defect level above the valence band 0.24 eV (for Al, acceptor, activation energy, approximate).", "Measured on SiC (4H, P63mc): defect level above the valence band 183 meV (for Al, acceptor).", "Measured on SiC (6H, P63mc): defect level above the valence band 0.257 eV (for Al, acceptor, optical ionisation energy).", "Measured on SiC (phase not stated): defect level above the valence band 0.27 eV (for Al, acceptor, thermal activation energy at low concentration).", "Measured on SiC (4H, P63mc): defect level above the valence band 0.2 eV (for Al, acceptor)."], "structure": {"cell": {"a": 3.079, "c": 60.41}, "sites": [["Si", "3a", 0, 0, 0], ["Si", "3a", 0, 0, 0.0834], ["Si", "3a", 0, 0, 0.2083], ["Si", "3a", 0, 0, 0.2917], ["Si", "3a", 0, 0, 0.4584], ["Si", "3a", 0, 0, 0.5833], ["Si", "3a", 0, 0, 0.7084], ["Si", "3a", 0, 0, 0.8333], ["C", "3a", 0, 0, 0.0312], ["C", "3a", 0, 0, 0.1146], ["C", "3a", 0, 0, 0.2395], ["C", "3a", 0, 0, 0.3229], ["C", "3a", 0, 0, 0.4896], ["C", "3a", 0, 0, 0.6147], ["C", "3a", 0, 0, 0.7397], ["C", "3a", 0, 0, 0.8646]], "relaxed_in": "r²SCAN", "starting_structure": "a measured one from the Crystallography Open Database"}, "ground_state": {"method": "r²SCAN", "program": "our DFT code", "energy_above_hull_meV_per_atom": 0, "magnetic_order": "none"}, "notes_on_the_results": {"notes": ["Charges from +1 to −1 were calculated, in a supercell of 144 atoms whose images lie 9.2 Å apart. There, at one mean-value k-point, away from Γ, VASP relaxed ten defect structures with PBEsol, and then, with r²SCAN, the best at each charge that the defect held. A relaxation stops, often at its first step in the second functional, once it is predicted to gain under 4 meV more in the first or 8 meV in the second, and that gain is counted. One that runs out of steps may have up to 50 meV left. The size correction (after Kumagai and Oba) uses a static permittivity of 9.8 to 10.1 by axis. Of three sites it is on the one that is lowest at a charge of −1, by 0.02 and 0.07 eV in PBEsol. Its other charges were started only there, and on another site its levels may differ. Of the eight sites that Si has, only three were calculated.", "VASP then ran DD-RSH-CAM on three of the defect's structures and on the perfect cell, with the atoms held. Those are the states that were stable in r²SCAN or might become so, and the hybrid hasn't tested any other charge. The valence-band top is the perfect cell's highest level, moved by r²SCAN's step from its k-point to the true top, and the gap of 2.8 eV is DD-RSH-CAM's by our DFT code. DD-RSH-CAM's share of exact exchange falls from 100% at short range to 15% at long range, which is the inverse of the crystal's electronic permittivity, and is half way between at 0.3 Å.", "As the Fermi level rises through the gap, the defect's charge goes from 0 to −1. (0/−1) lies 0.65 eV above the valence-band top and 2.19 eV below the conduction-band bottom. No positive state was found to be stable in the gap (but no starting structure put a second hole into the first one's distortion).", "Counting from the valence-band top, the study from r²SCAN's energies, in HSE06's gap of 2.6 eV, has (0/−1) at 0.53 eV. That puts (0/−1) 2.08 eV below HSE06's conduction-band bottom. That study's energy at a charge of 0 isn't plain r²SCAN's, whose self-interaction tends to spread a carrier. The trapped hole's energy is taken from its orbital, as calculated in the same structure without that carrier.", "At a charge of −1, it has 4 C at 1.97 Å, where Si had 4 C at 1.89 Å. At a charge of 0, with one unpaired electron and 48% of the atoms' spin on three C, it has 4 C at 1.96 to 2.01 Å, where Si had 4 C at 1.89 Å.", "With self-interaction taken out, the study in r²SCAN traps a hole 0.53 eV from the valence-band top, at a charge of 0. Methods can differ by half an eV or more on such a carrier, even on one structure."]}, "run_times": {"this_property": ["Our DFT code, r²SCAN DFPT permittivity and Born charges with their ground state (16 atoms, 64 k-points, further k-points of its own for the field's response): 16 s on 16 vCPUs (AMD EPYC).", "Our DFT code, RPA@r²SCAN dielectric matrix at one q-point with its ground state (16 atoms, 16 k-points, 690 empty bands, 150 eV screening cutoff): 20 s on 16 vCPUs (AMD EPYC).", "Our DFT code, DD-RSH-CAM single point (16 atoms, 64 k-points): 18 s on 16 vCPUs (AMD EPYC).", "Our DFT code, DD-RSH-CAM's screened stand-in single point with band energies (16 atoms, 64 k-points, bands at 1 k-point): 31 s on 16 vCPUs (Intel Xeon).", "Our DFT code, r²SCAN single point (16 atoms, 64 k-points): 6 s on 4 vCPUs (Intel Xeon 6975P-C).", "Our DFT code, HSE06 single point with band energies (16 atoms, 64 k-points, bands at 1 k-point): 32 s on 16 vCPUs (Intel Xeon).", "Our DFT code, r²SCAN single point with band energies (16 atoms, 121 k-points, bands at 4 k-points): 5 s on 4 vCPUs (AMD EPYC 9R45).", "Our DFT code, r²SCAN DFPT Γ-point phonons, permittivity and Born charges with their ground state (16 atoms, 64 k-points, further k-points of its own for the field's response): 25 s on 16 vCPUs (AMD EPYC).", "pydefect, finite-size charge corrections, 14 runs: 2 to 4 s each on 4 vCPUs (AMD EPYC), summing to 37 s.", "Its runs, timed or not, include those on the perfect crystal, and the semilocal search for the defect's structures."]}}